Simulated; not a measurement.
{"fragment": "CH3C(CH3)NH", "formula": "C3H7N", "face": "NiAl(100)", "about": "Part of a network of reactions for the thermal atomic layer deposition of NiAl on itself. The slab was cut from the crystal at rev-vdW-DF2's lattice (a = 2.881 Å), and is 8.6 Å thick, with its lowest 57% of atoms held and Al outermost. In rev-vdW-DF2 its surface energy is 26% above that of the lowest face that was tried, (110), at chemical potentials midway between those of the film's equilibria with its two neighbouring solids. In rev-vdW-DF2's tests of this slab with Cl, CO and an adatom, a finer k-mesh than the energies' moved an energy of adsorption by up to 0.02 eV (1.4%), a wider cell (where the site was the same) by 0.007 eV (0.4%), and more held layers by 0.03 eV (1.9%), where the percentages are of those energies' mean size.", "method": "Plane-wave PAW DFT. rev-vdW-DF2 made the structures and vibrations, from starts that learned potentials proposed, and r²SCAN+rVV10, optB88-vdW and RPBE are single points on those structures. optB88-vdW is close kin to rev-vdW-DF2, so their agreement shows little, and RPBE has no dispersion, so it binds large fragments too weakly. A star marks what is adsorbed. Each fragment is alone in its cell on a clean face, where a film that grows is crowded and rough. Energies are electronic, with no zero-point energy unless they say so. The slab is Al48Ni36, with its lowest 48 atoms held, in a cell of 1.00 nm² by 25 Å, with a dipole correction. Its k-mesh is 2×2 shifted for structures and 3×3 shifted for energies, which are extrapolated from a Gaussian smearing of 0.2 eV. Each energy had a search for lower electronic states. rev-vdW-DF2's also tested for a magnet, and the other methods have spin only where it found one. Free molecules and solids were relaxed in rev-vdW-DF2 too, in cells and meshes of their own, and each method has one cutoff for them and the slab. Atoms count as bonded within 1.22 times the sum of their covalent radii plus 0.1 Å, and hollows of different stacking aren't told apart. Wavenumbers are with the slab held still, so by the reduced mass the stretch of a bond to one of its atoms is too low, by up to about half where that atom is much the lighter.", "search": "The learned potential PET-MAD relaxed 112 starts, which were made by docking it at random sites. It then tried 64 changes to the lowest. Another learned potential relaxed 144 more starts. DFT relaxed 2 of the proposed structures.", "known_errors": ["Against 9 binding energies of H, O and small molecules on Ru, Rh and Ir, derived from measurements, the mean absolute error was 0.33 eV (29% of the mean size) in rev-vdW-DF2, 0.49 (43%) in r²SCAN+rVV10, 0.33 (29%) in optB88-vdW and 0.29 (25%) in RPBE. In rev-vdW-DF2, all of them were too strong. RPBE's error is mostly that of NH₃ and two alkanes, which it binds too weakly or not at all. In rev-vdW-DF2, 7 differences between them of over 0.2 eV (0.61 on average) were 25% off, and 100% had the right sign. So rev-vdW-DF2 missed our pass mark (0.2 eV and 25%, with differences under 50% off and 85% right in sign). Trends between faces are barely tested. No measured case had a halogen, a precursor or a large ligand, or was on Mo or a compound.", "A random 75 early fragments were searched again, about three times as hard and from another seed. In rev-vdW-DF2 that found a state over 0.1 eV lower (3% of a mean formation energy) in 6 of them, by at most 0.8 eV. The larger ones among them had had about 50 to 65 starts on PET-MAD, where later ones have 112."], "adsorption_energy_eV": {"reaction": "CH3C(CH3)NH(g) → CH3C(CH3)NH*", "rev-vdW-DF2": -2.49, "r²SCAN+rVV10": -2.68, "optB88-vdW": -2.57, "RPBE": -1.44, "range": "1.24 eV, 54% of their mean size (0.19 eV without RPBE)", "signs": "agree"}, "formation_energy_eV": {"reaction": "3 CH4(g) + NH3(g) → CH3C(CH3)NH* + 4 H2(g)", "rev-vdW-DF2": 0.63, "r²SCAN+rVV10": 0.84, "optB88-vdW": 0.51, "RPBE": 2.04, "range": "1.53 eV, 152% of their mean size (0.33 eV without RPBE)", "signs": "agree"}, "desorption": {"about": "Whole, by detailed balance with an ideal gas, assuming that every collision sticks with no barrier, on 15 sites a nm². It may react sooner. The adsorbate's atoms vibrate harmonically on a rigid slab, with imaginary modes and those under 50 cm⁻¹ raised to that, which understates the entropy of what is loosely bound.", "°C": [200, 300, 400], "rev-vdW-DF2_zero_point_change_on_adsorbing_eV": 0.01, "free_energy_of_adsorption_at_10_Pa_eV": {"rev-vdW-DF2": [-1.08, -0.78, -0.49], "r²SCAN+rVV10": [-1.27, -0.97, -0.68], "optB88-vdW": [-1.15, -0.86, -0.57], "RPBE": [-0.02, 0.28, 0.57]}, "log10_rate_constant_per_s": {"rev-vdW-DF2": [-7.4, -2.9, 0.3], "r²SCAN+rVV10": [-9.4, -4.6, -1.1], "optB88-vdW": [-8.3, -3.6, -0.3], "RPBE": [3.8, 6.4, 8.2], "range": [13.2, 11.0, 9.3], "range_without_RPBE": [2.0, 1.7, 1.4]}}, "in_rev-vdW-DF2": {"bonded": "C to 1 Al; N to 2 Al", "bonds_to_the_slab_Å": {"C5–Al(s)": [2.13], "N10–Al(s)": [1.96, 2.05]}, "own_bonds_Å": {"C1–C5": 1.53, "C5–C6": 1.53, "C5–N10": 1.52}, "bader_charge_e": -1.6, "bader_charges_e": {"C1": 0.01, "C5": -0.27, "C6": 0.01, "N10": -1.53}, "work_function_eV": {"clean": 4.22, "with_it": 3.72}, "largest_move_of_a_slab_atom_Å": 0.25, "wavenumbers_cm-1": "100 142 174 232 238 252 282 369 435 494 578 762 805 886 909 972 1044 1100 1130 1219 1343 1361 1384 1420 1429 1436 2789 2866 2886 2941 2986 2992 3252", "structure_Å": "C1 0.00 0.00 2.67; H2 -0.79 -0.69 3.01; H3 0.58 0.33 3.55; H4 0.72 -0.60 2.06; C5 -0.58 1.19 1.92; C6 -1.46 1.98 2.89; H7 -1.89 2.89 2.43; H8 -2.30 1.37 3.25; H9 -0.88 2.30 3.78; N10 0.54 2.11 1.44; H11 0.91 2.64 2.25; Al(s) -1.64 0.72 0.13; Al(s) -0.19 3.16 -0.05; Al(s) 1.96 1.57 0.07"}, "run_times": ["a search for a fragment's poses with the learned potential PET-MAD (95 atoms): 530 s on 16 vCPUs (AMD EPYC).", "relaxations with a learned potential, and not DFT (95 atoms): 27 s on one shared H100.", "rev-vdW-DF2 relaxation of a slab, 3 runs (84 to 95 atoms): 53 to 290 s each on 16 vCPUs (AMD EPYC, Intel Xeon).", "rev-vdW-DF2 single point on a slab, with a search for lower electronic states, 3 runs (84 to 95 atoms): 25 to 516 s each on 16 vCPUs (AMD EPYC, Intel Xeon).", "r²SCAN+rVV10 single point on a slab, with a search for lower electronic states, 2 runs (84 to 95 atoms): 110 to 214 s each on 16 vCPUs (AMD EPYC, Intel Xeon).", "optB88-vdW single point on a slab, with a search for lower electronic states, 2 runs (84 to 95 atoms): 37 to 85 s each on 16 vCPUs (AMD EPYC).", "RPBE single point on a slab, with a search for lower electronic states, 2 runs (84 to 95 atoms): 37 to 58 s each on 16 vCPUs (AMD EPYC, Intel Xeon).", "rev-vdW-DF2 force constants of an adsorbate by finite differences in the DFT code, 2 runs (95 atoms): 497 to 783 s each on 16 vCPUs (AMD EPYC, Intel Xeon)."]}